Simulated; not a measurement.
{"formula": "C2H5O3Re", "space_group": "P2_1/c", "property": "electric field gradients and quadrupole couplings", "method": {"name": "r²SCAN+rVV10", "program": "dft", "known_error": "In our tests on 74 crystals, 83 quadrupole couplings of various elements lay typically 10% from the measured ones, and within 25% four times in five, though small ones can be far off."}, "notes": ["The gradients are for atoms at rest. Vzz is the tensor's principal value of largest size. A coupling is the size of eQVzz/h, for the isotope's tabulated quadrupole moment Q (Stone, IAEA, INDC(NDS)-0833, 2021). A site's number counts its element's sites in the structure's order. The gradients are calculated with harder PAW data than usual, which can change the gradients at elements other than Re by about a tenth.", "Spin–orbit coupling is left out, which can move the gradients at and beside Re. In our tests it moved some heavy elements' by next to nothing, and Bi's in Bi₂Se₃ by over half.", "Our tests had no ²H. Where water or a CH₃, NH₃ or NH₄ group turns, a measured coupling is an average, and can be far smaller.", "The remaining notes are on the crystal's structure and ground state.", "In a crystal of molecules, the gap in r²SCAN+rVV10 was typically 35 to 45% narrower than by G₀W₀ in our tests."], "structure": {"cell": {"a": 6.302, "b": 4.914, "c": 15.461, "beta": 106.46}, "sites": [["Re", "4e", 0.1876, 0.1959, 0.1869], ["H", "4e", 0.091, 0.239, 0.477], ["H", "4e", 0.273, -0.0204, 0.0046], ["H", "4e", 0.3527, 0.221, 0.4594], ["H", "4e", 0.3612, 0.5391, 0.1015], ["H", "4e", 0.4664, 0.7515, 0.8697], ["C", "4e", 0.2636, 0.2013, 0.0053], ["C", "4e", 0.3629, 0.1836, 0.5998], ["O", "4e", 0.0723, 0.6764, 0.8566], ["O", "4e", 0.1902, 0.6508, 0.6824], ["O", "4e", 0.3204, 0.1798, 0.791]], "relaxed_in": "r²SCAN+rVV10", "starting_structure": "a measured one from the Crystallography Open Database"}, "values": {"sites": {"Re": {"Vzz_1e21_V_per_m2": 16.8, "asymmetry": 0.29, "Vzz_axis": "at 70° to its shortest bond (to O)", "isotope": "187Re", "quadrupole_coupling_size_MHz": 789, "highest_NQR_line_MHz": 233}, "H1": {"Vzz_1e21_V_per_m2": 2.7, "asymmetry": 0.04, "isotope": "2H", "quadrupole_coupling_size_MHz": 0.187, "highest_NQR_line_MHz": 0.142}, "H2": {"Vzz_1e21_V_per_m2": 2.71, "asymmetry": 0.03, "isotope": "2H", "quadrupole_coupling_size_MHz": 0.187, "highest_NQR_line_MHz": 0.142}, "H3": {"Vzz_1e21_V_per_m2": 2.69, "asymmetry": 0.03, "isotope": "2H", "quadrupole_coupling_size_MHz": 0.186, "highest_NQR_line_MHz": 0.14}, "H4": {"Vzz_1e21_V_per_m2": 2.63, "asymmetry": 0.03, "isotope": "2H", "quadrupole_coupling_size_MHz": 0.182, "highest_NQR_line_MHz": 0.138}, "H5": {"Vzz_1e21_V_per_m2": 2.54, "asymmetry": 0.04, "isotope": "2H", "quadrupole_coupling_size_MHz": 0.175, "highest_NQR_line_MHz": 0.133}, "C1": {"Vzz_1e21_V_per_m2": 1.36, "asymmetry": 0.02}, "C2": {"Vzz_1e21_V_per_m2": 1.14, "asymmetry": 0.57}, "O1": {"Vzz_1e21_V_per_m2": 6.19, "asymmetry": 0.54, "isotope": "17O", "quadrupole_coupling_size_MHz": 3.83, "highest_NQR_line_MHz": 1.09}, "O2": {"Vzz_1e21_V_per_m2": 6.16, "asymmetry": 0.63, "isotope": "17O", "quadrupole_coupling_size_MHz": 3.81, "highest_NQR_line_MHz": 1.07}, "O3": {"Vzz_1e21_V_per_m2": 6.01, "asymmetry": 0.52, "isotope": "17O", "quadrupole_coupling_size_MHz": 3.72, "highest_NQR_line_MHz": 1.07}}}, "ground_state": {"method": "r²SCAN+rVV10", "program": "dft", "energy_above_hull_meV_per_atom": 213, "magnetic_order": "none"}, "notes_on_the_results": {"notes": ["By Löwdin's projections, Re's d orbitals hold 4.66 electrons, and dxy + dx²−y² − (dxz + dyz)/2 − dz² is −0.11, with z along the axis of Vzz. These counts move charge from anions to cations, so they compare only between sites with like neighbours, and to about 0.03 electron. A positive imbalance makes Vzz more positive, but uneven p orbitals, which aren't counted, often outweigh it.", "The remaining notes are on the crystal's structure and ground state.", "Its volume ends 6% smaller than in the measured structure from which it began. The calculation leaves out thermal and zero-point expansion."]}, "run_times": {"this_property": ["r²SCAN+rVV10 single point with electric field gradients (44 atoms, 80 k-points, 800 eV cutoff): 39 s on 16 vCPUs (AMD EPYC).", "r²SCAN+rVV10 single point (44 atoms, 80 k-points): 25 s on 16 vCPUs (AMD EPYC).", "Together these used 17 vCPU-minutes."]}}